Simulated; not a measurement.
{"formula": "Ga2O3", "space_group": "C2/m", "property": "core-level shift in X-ray photoemission", "of": {"line": "O 1s", "reference": "IrO₂, in space group 136"}, "method": {"name": "r²SCAN without spin–orbit coupling, with a core electron taken out of one atom in a supercell of 60 atoms, and the valence electrons relaxed (ΔSCF). Our own script subtracts the reference crystal's result", "program": "VASP 6.6.1, with our DFT code and pydefect 0.10.1 for a charged supercell's images", "known_error": "In our tests on 16 lines of oxides with a gap, 11 shifts were 0.4 to 1.5 eV above the measured ones, by 1.1 on average, and the others, which were Ti's and those of the narrow-gap Bi₂O₂Se, were up to 0.8 below them."}, "notes": ["The hole leaves the supercell charged. The screening part includes a correction of +0.63 eV for its periodic images, with the electrons' permittivity of 3.7 to 3.8 that our DFT code gives in r²SCAN.", "Counted from the valence band's top, as the known error's measurements of such crystals are too, a shift tells as much of that top as of the atom's charge. Counted from the Fermi level, as most spectra are, the line would lie higher by up to that top's real distance from the conduction band. The top is r²SCAN's, whose error differs between kinds of state, so a small shift between two crystals with unlike tops may be the functional's.", "The sites of O are numbered as the structure lists them, and a value without a site is the mean over its atoms.", "A positive shift is a higher binding energy than the reference's. The initial-state part is from the level's depth in the ground state, and the screening part is positive where the hole is screened less well than in the reference. Satellites, vibrations and surfaces are left out.", "The level's depth is from the crystal's own cell, and the screening part from two runs of the supercell with the same settings, with the hole and without. There the hole's atom is a species of its own, and the others may have softer PAW files.", "The reference was calculated at its measured structure.", "The remaining notes are on the crystal's structure and ground state.", "The gap in r²SCAN is typically 20 to 30% too narrow, by our tests."], "values": {"binding_energy_from_the_valence_band_top_eV": 528.65, "binding_energy_shift_eV": -1.35, "initial_state_part_eV": -3.24, "screening_part_eV": 1.89, "binding_energy_from_the_valence_band_top_by_site_eV": {"O1": 528.43, "O2": 528.75, "O3": 528.76}, "binding_energy_shift_by_site_eV": {"O1": -1.57, "O2": -1.25, "O3": -1.24}, "initial_state_part_by_site_eV": {"O1": -3.46, "O2": -3.02, "O3": -3.24}, "screening_part_by_site_eV": {"O1": 1.89, "O2": 1.78, "O3": 2.01}, "counted_from": "the valence band's top", "reference_counted_from": "the Fermi level"}, "structure": {"cell": {"a": 12.255, "b": 3.039, "c": 5.808, "beta": 103.81}, "sites": [["Ga", "4i", 0.0905, 0, 0.2948], ["Ga", "4i", 0.3413, 0, 0.1855], ["O", "4i", 0.1642, 0, 0.6092], ["O", "4i", 0.1733, 0, 0.0635], ["O", "4i", 0.4963, 0, 0.7562]], "relaxed_in": "r²SCAN", "starting_structure": "a measured one from the Crystallography Open Database"}, "ground_state": {"method": "r²SCAN", "program": "our DFT code", "energy_above_hull_meV_per_atom": 0, "magnetic_order": "none"}, "run_times": {"this_property": ["Our DFT code, r²SCAN DFPT permittivity and Born charges with their ground state (10 atoms, 96 k-points, 96-point k-mesh for the density and further k-points of its own for the field's response): 14 s on 16 vCPUs (AMD EPYC).", "pydefect, image-charge correction: 2 s on 4 vCPUs (AMD EPYC).", "Its runs, timed or not, include those on its reference."]}}